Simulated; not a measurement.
{"formula": "Zr3Cu2AuAl3", "space_group": "P-62m", "property": "relaxed structure and formation energy", "method": {"name": "r²SCAN", "program": "our DFT code", "known_error": "On alloys and other crystals with few anions or none in our tests, it missed measured formation enthalpies by 0.05 eV per atom and volumes by 1.5% on average. Its competing phases and elements may have used any of our builds. Put on one zero, their energies agreed within 0.13 meV per atom in nine of ten, but about one magnetic run in fifty ended in another state."}, "notes": ["A learned potential took the relaxation's first steps, and DFT finished it. No distortion of lower symmetry was looked for, except any that an order of spins or orbitals brings, so the crystal may be unstable against one.", "The values with spin–orbit coupling rest on a further run, with no atom moved. All the others leave it out. In our tests on six compounds, our DFT code and VASP differed by 0.01 eV per atom on average in the coupling's effect on the formation energy.", "The hull is built from a list of measured and predicted phases of these elements, in the same method. Most of those were relaxed by a learned potential and then loosely by DFT, which in a few left the potential's cell as it was.", "In our tests the cohesive energies of 22 transition metals missed by 0.4 eV per atom on average, and a compound carries its elements' errors in proportion.", "The states at the Fermi level are averaged over about 0.1 eV.", "The formation energy is relative to ω-Zr (lower in r²SCAN than its usual form), fcc Cu, fcc Au and fcc Al.", "Our list of phases has no other structure of this formula, so none was compared."], "structure": {"cell": {"a": 6.627, "c": 4.074}, "sites": [["Zr", "3f", 0.4267, 0, 0], ["Cu", "2d", "1/3", "2/3", 0.5], ["Au", "1a", 0, 0, 0], ["Al", "3g", 0.7449, 0, 0.5]], "relaxed_in": "r²SCAN", "before_relaxation": {"source": "a calculated one from the Open Quantum Materials Database", "space_group": "P-62m", "cell": {"a": 6.667, "c": 4.09}, "sites": [["Zr", "3f", 0.4263, 0, 0], ["Cu", "2d", "1/3", "2/3", 0.5], ["Au", "1a", 0, 0, 0], ["Al", "3g", 0.7436, 0, 0.5]]}}, "values": {"formation_energy_eV_per_atom": -0.535, "energy_above_hull_meV_per_atom": 11, "cohesive_energy_eV_per_atom": 4.87, "band_gap_eV": 0.0, "states_at_fermi_level_per_eV_per_atom": 0.3, "unenhanced_sommerfeld_coefficient_mJ_per_K2_per_mol_of_atoms": 0.71, "density_g_per_cm3": 7.27, "volume_Å3_per_atom": 17.22, "magnetic_order": "none", "formation_energy_with_spin_orbit_eV_per_atom": -0.549, "band_gap_with_spin_orbit_eV": 0.0, "states_at_fermi_level_with_spin_orbit_per_eV_per_atom": 0.31, "dimensions_of_bonding": 3, "is_polar": false, "nearest_neighbours_Å": {"Cu–Al": 2.51, "Au–Al": 2.65, "Zr–Au": 2.83}, "neighbours": {"Zr": "1 Au at 2.83 Å, 4 Cu at 2.84 Å, 6 Al (2 at 2.93 and 4 at 3.20 Å) and 4 Zr at 3.42 Å", "Cu": "3 Al at 2.51 Å and 6 Zr at 2.84 Å", "Au": "6 Al at 2.65 Å and 3 Zr at 2.83 Å", "Al": "2 Cu at 2.51 Å, 2 Au at 2.65 Å, 2 Al at 2.93 Å and 6 Zr (2 at 2.93 and 4 at 3.20 Å)"}, "shortest_distances_of_other_pairs_Å": {"Cu–Cu": 3.83}, "lowest_mixture_of_other_formulas": [{"formula": "ZrCuAl", "space_group": "P-62m", "share_of_atoms": 0.667, "formation_energy_eV_per_atom": -0.475, "structure_is_from": "Alexandria"}, {"formula": "ZrAuAl", "space_group": "Pnma", "share_of_atoms": 0.333, "formation_energy_eV_per_atom": -0.689, "structure_is_from": "Alexandria"}], "energy_above_that_mixture_meV_per_atom": 11}, "notes_on_the_results": {"notes": ["No lower state came from starting with parallel spins."]}, "run_times": {"relaxation_and_ground_state": ["The learned potential PET-MAD, first guess at the structure, which DFT may not use (9 atoms): 11 s on 4 vCPUs (AMD EPYC).", "Our DFT code, r²SCAN single point, 5 runs (9 atoms): from 6 s (243 k-points, light settings) to 13 s (243 k-points, spin-polarised, light settings) on 4 vCPUs (AMD EPYC), summing to 55 s.", "Our DFT code, r²SCAN relaxation (9 atoms, 324 k-points, 5 steps): 25 s on 4 vCPUs (AMD EPYC).", "Our DFT code, r²SCAN single point with band energies (9 atoms, 360 k-points, bands at 134 k-points): 25 s on 4 vCPUs (AMD EPYC).", "Our DFT code, r²SCAN single point with density of states (9 atoms, 175 k-points, 1,400-point k-mesh for the density of states): 24 s on 4 vCPUs (AMD EPYC).", "Our DFT code, r²SCAN+SOC single point with density of states (9 atoms, 175 k-points, 1,400-point k-mesh for the density of states): 24 s on 16 vCPUs (AMD EPYC).", "Together these used 16 vCPU-minutes."]}}